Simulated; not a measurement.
{"formula": "CsAg2TcCl8", "space_group": "P-1", "property": "relaxed structure and formation energy", "method": {"name": "r²SCAN+rVV10", "program": "dft", "known_error": "On compounds with a large volume per atom in our tests, it missed measured formation enthalpies by 0.06 eV per atom and volumes by 1.7% on average. Its competing phases and elements may have used any of our builds. Put on one zero, their energies agreed within 0.13 meV per atom in nine of ten, but about one magnetic run in fifty ended in another state."}, "notes": ["DFT took every step of the relaxation. No distortion of lower symmetry was looked for, except any that an order of spins or orbitals brings, so the crystal may be unstable against one.", "The hull is built from a list of measured and predicted phases of these elements, in the same method. Most of those were relaxed by a learned potential and then loosely by DFT, which in a few left the potential's cell as it was.", "In our tests the cohesive energies of 22 transition metals missed by 0.4 eV per atom on average, and a compound carries its elements' errors in proportion.", "The density takes Tc's mass number as 98.", "A label such as Cl1 counts that element's sites, in the structure's order.", "The formation energy is relative to bcc Cs, fcc Ag, hcp Tc and Cl₂ molecules.", "Our list of phases has no other structure of this formula, so none was compared.", "Technetium has no stable isotope, so this crystal is radioactive.", "Its gap is called direct or indirect in the zone of the magnetic cell, which is twice as large as the crystal's primitive cell and folds its bands.", "Without a U, the gap in r²SCAN+rVV10 of a compound with moments on an open d shell can be several times too narrow.", "r²SCAN+rVV10 can choose the wrong magnetic order, or give one to a crystal that really has none."], "caution": "Some of these results are doubtful; see the notes after them.", "structure": {"cell": {"a": 6.379, "b": 6.649, "c": 7.855, "alpha": 75.88, "beta": 85.89, "gamma": 90.63}, "sites": [["Cs", "1a", 0, 0, 0], ["Ag", "2i", 0.4408, 0.4886, 0.2111], ["Tc", "1g", 0, 0.5, 0.5], ["Cl", "2i", 0.0951, 0.5209, 0.7807], ["Cl", "2i", 0.2728, 0.7451, 0.373], ["Cl", "2i", 0.2344, 0.229, 0.4994], ["Cl", "2i", 0.4931, 0.2106, 0.0596]], "relaxed_in": "r²SCAN+rVV10", "before_relaxation": {"source": "a calculated one from the Alexandria database", "space_group": "P-1", "cell": {"a": 6.461, "b": 6.9, "c": 8.574, "alpha": 78.63, "beta": 83.56, "gamma": 88.99}, "sites": [["Cs", "1a", 0, 0, 0], ["Ag", "2i", 0.435, 0.498, 0.2016], ["Tc", "1g", 0, 0.5, 0.5], ["Cl", "2i", 0.1224, 0.5109, 0.7502], ["Cl", "2i", 0.2405, 0.7519, 0.3688], ["Cl", "2i", 0.2547, 0.2599, 0.4546], ["Cl", "2i", 0.4915, 0.226, 0.0404]]}}, "values": {"formation_energy_eV_per_atom": -1.106, "energy_above_hull_meV_per_atom": 53, "cohesive_energy_eV_per_atom": 3.13, "band_gap_eV": 0.09, "gap_is_direct": false, "least_direct_gap_eV": 0.11, "density_g_per_cm3": 3.76, "volume_Å3_per_atom": 26.84, "magnetic_order": "antiferromagnetic", "kind_of_order_is_decided_in_this_method": true, "net_moment_μB_per_formula_unit": 0.0, "dimensions_of_bonding": 3, "is_polar": false, "nearest_neighbours_Å": {"Tc–Cl": 2.35, "Ag–Cl": 2.44, "Cs–Cl": 3.5}, "neighbours": {"Cs": "12 Cl at 3.50 to 4.02 Å", "Ag": "5 Cl at 2.44 to 2.97 Å [distorted AgCl₅ square pyramid; 1 more Cl at 3.41 Å]", "Tc": "6 Cl (2 at 2.35 and 4 at 2.36 Å) [TcCl₆ octahedron]", "Cl1": "1 Tc at 2.36 Å, 1 Ag at 2.97 Å (Tc–Cl–Ag 110°) and 2 Cs at 3.50 and 4.01 Å", "Cl2": "1 Tc at 2.36 Å, 1 Ag at 2.56 Å (Tc–Cl–Ag 90°) and 1 Cs at 3.59 Å", "Cl3": "1 Tc at 2.35 Å, 1 Ag at 2.73 Å (Tc–Cl–Ag 87°) and 1 Cs at 4.02 Å", "Cl4": "2 Ag at 2.44 and 2.55 Å (83° apart) and 2 Cs at 3.54 and 3.58 Å"}, "shortest_distances_of_other_pairs_Å": {"Ag–Ag": 3.31, "Ag–Tc": 3.5}, "lowest_mixture_of_other_formulas": [{"formula": "Cs2TcCl6", "space_group": "Fm-3m", "share_of_atoms": 0.375, "formation_energy_eV_per_atom": -1.794, "structure_is_from": "the Materials Project"}, {"formula": "Ag3Cl5", "space_group": "C2/m", "share_of_atoms": 0.267, "formation_energy_eV_per_atom": -0.621, "structure_is_by_analogy": true}, {"formula": "Ag2TcCl6", "space_group": "R-3", "share_of_atoms": 0.225, "formation_energy_eV_per_atom": -0.906, "structure_is_by_analogy": true}, {"formula": "AgTcCl6", "space_group": "Pc", "share_of_atoms": 0.133, "formation_energy_eV_per_atom": -0.876, "structure_is_from": "our own calculations"}], "energy_above_that_mixture_meV_per_atom": 53}, "notes_on_the_results": {"notes": ["Through its 5 Cl, Ag shares edges with 1 Ag and 1 Tc, and a corner with 1 Tc. Through its 6 Cl, Tc shares edges with 2 Ag, and corners with 2 Ag. That count leaves out Cs.", "Started from a learned potential's guess instead, DFT relaxes the crystal into another form, which isn't clearly lower."]}, "run_times": {"relaxation_and_ground_state": ["The learned potential PET-MAD, first guess at the structure, which DFT may not use (12 atoms): 14 s on 4 vCPUs (AMD EPYC).", "r²SCAN+rVV10 single point, 51 runs: from 6 s (12 atoms, 72 k-points, spin-polarised, light settings) to 85 s (24 atoms, 150 k-points, spin-polarised) on 16 vCPUs, summing to 22 min.", "r²SCAN+rVV10 relaxation, 6 runs (spin-polarised): from 16 s (12 atoms, 48 k-points, 2 steps) to 2.0 min (12 atoms, 112 k-points, 10 steps) on 16 vCPUs (Intel Xeon), summing to 6.0 min.", "r²SCAN+rVV10 single point with band energies, 3 runs (24 atoms, 150 k-points, spin-polarised): from 92 s (bands at 48 k-points) to 3.1 min (bands at 126 k-points) on 16 vCPUs (Intel Xeon), summing to 6.2 min.", "Together these used 9.1 vCPU-hours."]}}